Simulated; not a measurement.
{"formula": "Rb3PO3S", "space_group": "R3c", "property": "spin–orbit splittings at the band edges", "method": {"name": "r²SCAN with spin–orbit coupling", "program": "dft", "known_error": "In our tests on 11 semiconductors with no atom heavier than tellurium, r²SCAN's split-off energies were typically 5% under the measured ones (in Carrier and Wei, arXiv:cond-mat/0403409), while its gaps are usually too narrow, and its spin splittings have had only one test against measurement (Sakano et al., arXiv:1205.3005)."}, "notes": ["The bands, and so the gap, were made self-consistent with spin–orbit coupling, with no atom moved.", "The remaining notes are on the crystal's structure and ground state.", "The gap in r²SCAN is typically 20 to 30% too narrow, by our tests."], "values": {"r²SCAN_gap_without_the_coupling_eV": 3.97, "r²SCAN_gap_with_the_coupling_eV": 3.96, "valence_top_at": "Γ", "conduction_bottom_at": "Γ", "valence_spin_splitting_meV": 0, "valence_spin_splitting_coefficient_α_eV_Å": "under 0.05", "conduction_spin_splitting_meV": 0, "conduction_spin_splitting_coefficient_α_eV_Å": "under 0.05"}, "structure": {"cell": {"a": 9.686, "c": 13.664}, "sites": [["Rb", "18b", 0.0007, 0.3077, 0], ["P", "6a", 0, 0, 0.2892], ["O", "18b", 0.0094, 0.1559, 0.8225], ["S", "6a", 0, 0, 0.1338]], "relaxed_in": "r²SCAN", "starting_structure": "a calculated one, made by putting other elements into a structure from the Materials Project or the Crystallography Open Database and relaxing it with the learned potential PET-OMat"}, "ground_state": {"method": "r²SCAN", "program": "dft", "energy_above_hull_meV_per_atom": 22, "magnetic_order": "none"}, "notes_on_the_results": {"notes": ["Without the coupling, neither edge is a threefold level that lies clear of the other bands, so no split-off energy is given.", "Spins at the valence edge: the band's two branches lie within 1 meV of each other. Near Γ they have no splitting that is linear in k, or one with a coefficient under 0.05 eV Å.", "Spins at the conduction edge: the band's two branches lie within 1 meV of each other. Near Γ they have no splitting that is linear in k, or one with a coefficient under 0.05 eV Å.", "The remaining notes are on the crystal's structure and ground state.", "The crystal lies 22 meV per atom above another structure of this formula, one built by analogy with a form of K₃PO₃S, in space group P2_1/m."]}, "run_times": {"this_property": ["r²SCAN+SOC single point with band energies (16 atoms, 32 k-points, with a search for the band edges over many further k-points): 21 s on 16 vCPUs (AMD EPYC)."]}}